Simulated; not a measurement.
{"formula": "Tl2Au2P2Se6", "space_group": "C2/m", "property": "dielectric response", "method": {"name": "r²SCAN perturbation theory for the field, and r²SCAN+rVV10 finite displacements for the vibrations, at 0 K", "program": "dft", "known_error": "In our tests against measurements, in r²SCAN, electronic permittivities over 5, in transition metals' compounds, were typically 16% too high (12 crystals), and static ones under 20 in those compounds were 13% off (10, mostly measured at room temperature)."}, "notes": ["In our tests on crystals that have gaps under 1.5 eV and no Pb or Bi, the electronic permittivity was up to 40% off.", "The indices and the reflectance, at normal incidence, hold well below the gap and above the vibrations, and the polarisability is by Clausius and Mossotti's relation. A single permittivity is a mean over directions, and the single index and the reflectance follow from the mean electronic permittivity. The principal indices are listed lowest first, and the birefringence is their spread.", "Tensors have x along a and y in the plane of a and b, and a Born tensor is that of the atom at its site's listed position, with a row for each direction of the field. An element's sites are numbered in the structure's order.", "The listed frequencies are harmonic, at Γ and transverse, with each degenerate set given once. Stability away from Γ wasn't calculated.", "The values leave out spin–orbit coupling.", "The remaining notes are on the crystal's structure and ground state.", "Without spin–orbit coupling, a narrow gap in r²SCAN+rVV10 of a compound of Sb, Te, Hg or Tl can be too wide as well as too narrow."], "caution": "Some of these results are doubtful; see the notes after them.", "values": {"static_permittivity": 17.0, "electronic_permittivity": 8.34, "ionic_permittivity": 8.69, "refractive_index": 2.89, "principal_refractive_indices": [2.849, 2.857, 2.959], "birefringence": 0.11, "reflectance_below_the_gap": 0.236, "electronic_polarisability_Å3_per_formula_unit": 53.0, "static_permittivity_tensor": [[16.5, 0, 0.2], [0, 21.8, 0], [0.2, 0, 12.7]], "electronic_permittivity_tensor": [[8.48, 0, -0.32], [0, 8.16, 0], [-0.32, 0, 8.39]], "born_charges_e": [{"site": "Tl", "mean": 2.15, "tensor": [[2.17, 0, 0.03], [0, 2.27, 0], [-0.13, 0, 2.02]]}, {"site": "Au", "mean": 0.33, "tensor": [[0.18, 0, -0.51], [0, -0.04, 0], [-0.26, 0, 0.87]]}, {"site": "P", "mean": 1.94, "tensor": [[2.45, 0, 0.86], [0, 1.71, 0], [0.05, 0, 1.65]]}, {"site": "Se1", "mean": -1.69, "tensor": [[-1.96, 0, -0.73], [0, -0.95, 0], [-0.42, 0, -2.15]]}, {"site": "Se2", "mean": -1.37, "tensor": [[-1.41, 0.27, 0.18], [0.33, -1.5, 0.01], [0.37, -0.12, -1.19]]}], "infrared_active_frequencies_cm-1": [24, 34, 35, 42, 64, 65, 92, 117, 118, 191, 196, 232, 282, 422, 455], "permittivity_that_each_adds": [2.02, 2.18, 1.91, 1.16, 0.21, 0.27, 0.43, 0.0, 0.05, 0.01, 0.0, 0.04, 0.16, 0.08, 0.16], "other_optical_frequencies_cm-1": [18, 24, 30, 37, 37, 48, 65, 68, 73, 104, 131, 144, 207, 229, 231, 431, 447, 483], "highest_polar_longitudinal_frequency_cm-1": 468}, "structure": {"cell": {"a": 12.248, "b": 7.163, "c": 8.363, "beta": 121.6}, "sites": [["Tl", "4i", 0.2186, 0, 0.7731], ["Au", "4g", 0, 0.2673, 0], ["P", "4i", 0.4664, 0, 0.3463], ["Se", "4i", 0.2598, 0, 0.1826], ["Se", "8j", 0.0604, 0.2435, 0.3262]], "relaxed_in": "r²SCAN+rVV10", "starting_structure": "a measured one from the Crystallography Open Database"}, "ground_state": {"method": "r²SCAN+rVV10", "program": "dft", "energy_above_hull_meV_per_atom": 0, "magnetic_order": "none"}, "notes_on_the_results": {"notes": ["The least direct gap is only 1.21 eV in r²SCAN+rVV10, whose gaps are usually too narrow, so the electronic permittivity and the figures that grow with it may be too large. In our tests r²SCAN's ε∞ was 7% above measurement in GaAs, but 29% in Cu₂O, whose band edge has d states.", "Of the 8.69 that the ions add to the mean permittivity, 2.18 comes from the vibration at 34 cm⁻¹ (kinetic energy 46% Tl, 39% Se and 14% Au), 2.02 from that at 24 cm⁻¹ (72% Se and 23% Tl) and 1.91 from that at 35 cm⁻¹ (62% Tl, 21% Se and 14% Au). The polar vibrations' mean frequency, weighted by what each adds and taken over inverse squares, is 33 cm⁻¹.", "The lowest optical vibration's kinetic energy is 65% Tl, 19% Se and 16% Au, and the highest one's 90% P.", "The lowest frequency is too near zero to tell whether the crystal would distort, since for such a vibration a real one under 20 cm⁻¹ can't be told from an imaginary one.", "The structure's symmetry forbids piezoelectricity."]}, "run_times": {"this_property": ["r²SCAN+rVV10 finite-difference Γ-point phonons with their ground state, 2 runs (12 atoms): 4.5 min (72 k-points) and 14 min (288 k-points) on 16 vCPUs (Intel Xeon).", "r²SCAN DFPT permittivity and Born charges with their ground state (12 atoms, 72 k-points, further k-points of its own for the field's response): 69 s on 16 vCPUs (AMD EPYC).", "Together these used 5.2 vCPU-hours."]}}